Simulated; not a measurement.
{"formula": "Fe3Co3Ge2", "space_group": "Pmmm", "property": "relaxed structure and formation energy", "method": {"name": "r²SCAN", "program": "dft", "known_error": "On magnetic metals in our tests, it missed measured formation enthalpies by 0.08 eV per atom and volumes by 2% on average. Its competing phases and elements may have used one too. Put on one zero, their energies agreed within 0.13 meV per atom in nine of ten, but about one magnetic run in fifty ended in another state."}, "notes": ["A learned potential took the relaxation's first steps, and DFT finished it. No distortion of lower symmetry was looked for, except any that an order of spins or orbitals brings, so the crystal may be unstable against one.", "The hull is built from a list of measured and predicted phases of these elements, in the same method. Most of those were relaxed by a learned potential and then loosely by DFT, which in a few left the potential's cell as it was.", "In our tests the cohesive energies of 22 transition metals missed by 0.4 eV per atom on average, and a compound carries its elements' errors in proportion.", "The states at the Fermi level are averaged over about 0.1 eV.", "A label such as Fe1 counts that element's sites, in the structure's order.", "The formation energy is relative to ferromagnetic bcc Fe, ferromagnetic fcc Co (lower in r²SCAN than its usual form) and diamond Ge.", "r²SCAN puts the magnetic metals Cr, Fe and Co too low in energy beside many of their compounds, so one that has been made can seem unstable, most of all where that element is among its competing phases. In our tests, the formation energies of CoSb, Co₂P, Zr₂Co, HfCo₂, FeGe, FeSi and Cr₃Si lay about 0.1 to 0.2 eV per atom above measured ones, but those of Pt's alloys with Cr or Fe (CrPt₃, FePt, FePt₃ and Fe₃Pt) lay about as far below.", "r²SCAN can give a metal moments that are too large, or that the real one lacks, and can choose the wrong order."], "structure": {"cell": {"a": 3.969, "b": 3.965, "c": 5.902}, "sites": [["Fe", "1a", 0, 0, 0], ["Fe", "2s", 0.5, 0, 0.2497], ["Co", "1c", 0, 0, 0.5], ["Co", "1f", 0.5, 0.5, 0], ["Co", "1h", 0.5, 0.5, 0.5], ["Ge", "2r", 0, 0.5, 0.2511]], "relaxed_in": "r²SCAN", "before_relaxation": {"source": "a calculated one from the Alexandria database", "space_group": "Pmmm", "cell": {"a": 3.968, "b": 3.973, "c": 5.991}, "sites": [["Fe", "1a", 0, 0, 0], ["Fe", "2s", 0.5, 0, 0.2481], ["Co", "1c", 0, 0, 0.5], ["Co", "1f", 0.5, 0.5, 0], ["Co", "1h", 0.5, 0.5, 0.5], ["Ge", "2r", 0, 0.5, 0.2505]]}}, "values": {"formation_energy_eV_per_atom": -0.103, "energy_above_hull_meV_per_atom": 70, "cohesive_energy_eV_per_atom": 4.59, "band_gap_eV": 0.0, "states_at_fermi_level_per_eV_per_atom": 0.3, "unenhanced_sommerfeld_coefficient_mJ_per_K2_per_mol_of_atoms": 0.71, "density_g_per_cm3": 8.75, "volume_Å3_per_atom": 11.61, "magnetic_order": "ferromagnetic", "kind_of_order_is_decided_in_this_method": true, "net_moment_μB_per_formula_unit": 11.46, "dimensions_of_bonding": 3, "is_polar": false, "nearest_neighbours_Å": {"Co–Ge": 2.47, "Fe–Co": 2.47, "Fe–Fe": 2.47}, "neighbours": {"Fe1": "4 Fe at 2.47 Å, 4 Ge at 2.48 Å and 4 Co at 2.81 Å", "Fe2": "6 Co at 2.47 Å, 2 Fe at 2.47 Å and 4 Ge at 2.81 Å", "Co1": "4 Ge at 2.47 Å, 4 Fe at 2.47 Å and 4 Co at 2.81 Å", "Co2": "8 Fe (4 at 2.47 and 4 at 2.81 Å) and 4 Ge at 2.48 Å", "Co3": "4 Ge at 2.47 Å, 4 Fe at 2.47 Å and 4 Co at 2.81 Å", "Ge": "6 Co (4 at 2.47 and 2 at 2.48 Å) and 6 Fe (2 at 2.48 and 4 at 2.81 Å)"}, "shortest_distances_of_other_pairs_Å": {"Ge–Ge": 2.94}, "lowest_mixture_of_other_formulas": [{"formula": "Co2FeGe", "space_group": "Fm-3m", "share_of_atoms": 0.75, "formation_energy_eV_per_atom": -0.205, "structure_is_from": "the Materials Project"}, {"formula": "Fe3Ge", "space_group": "Pm-3m", "share_of_atoms": 0.25, "formation_energy_eV_per_atom": -0.075, "structure_is_from": "the Materials Project"}], "energy_above_that_mixture_meV_per_atom": 70}, "notes_on_the_results": {"notes": ["Learned potentials relaxed some other structures of this formula and put them higher, and DFT didn't calculate them. The nearest is in space group R3m, and is estimated to lie about 135 meV per atom higher.", "The relaxed crystal is itself among the listed phases, one from Alexandria."]}, "run_times": {"relaxation_and_ground_state": ["The learned potential PET-OMat, first guess at the structure, which DFT may not use (8 atoms): 9 s on 4 vCPUs (AMD EPYC).", "r²SCAN single point, 9 runs (8 atoms): from 11 s (96 k-points, spin-polarised) to 21 s (392 k-points, spin-polarised, light settings) on 4 vCPUs, summing to 2.5 min.", "r²SCAN single point, 13 runs (spin-polarised): from 10 s (8 atoms, 972 k-points) to 35 s (16 atoms, 245 k-points, light settings) on 16 vCPUs (AMD EPYC), summing to 4.4 min.", "r²SCAN relaxation, 5 runs (spin-polarised): from 15 s (8 atoms, 392 k-points, 6 steps) to 99 s (16 atoms, 200 k-points, 9 steps) on 16 vCPUs (AMD EPYC), summing to 3.2 min.", "r²SCAN single point, with its SCF unconverged, 16 runs (8 atoms, spin-polarised, light settings): from 2.6 min to 5.2 min (both of those: 490 k-points) on 4 vCPUs, summing to 53 min.", "r²SCAN single point, 29 runs (spin-polarised, light settings): from 46 s (8 atoms, 490 k-points) to 17 min (16 atoms, 256 k-points) on 16 vCPUs, summing to 1.7 h.", "r²SCAN single point (8 atoms, 490 k-points, spin-polarised, light settings): 76 s on 4 vCPUs (AMD EPYC).", "r²SCAN single point with band energies (8 atoms, 972 k-points, bands at 374 k-points, spin-polarised): 24 s on 16 vCPUs (AMD EPYC).", "Together these used 33 vCPU-hours."]}}